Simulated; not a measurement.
{"formula": "NaTl3Cu4Te2O12", "space_group": "C2/m", "property": "infrared spectrum", "method": {"name": "r²SCAN, from the harmonic vibrations at Γ and the Born charges, with those charges from Berry phases, and with the electronic permittivity in HSE06", "program": "dft", "known_error": "In our tests of r²SCAN on 200 measured infrared and Raman lines of 41 crystals, half of the frequencies were within 1.6% and nine in ten within 7%, soft ones worst, but no intensity was compared with a measurement; none of those tests was on a magnet."}, "notes": ["In our tests HSE06's electronic permittivity was 5% below the measured one in MnO, and 7 to 25% below PBEsol+U's in four oxides.", "By symmetry, the optical modes are 16Ag + 14Bg, seen in Raman spectra alone; and 14Au + 19Bu, seen in infrared spectra alone.", "Only a few kinds of bond are examined in naming a mode's motion, so it may also stretch others.", "The lines are at their harmonic, transverse frequencies. Stability away from Γ wasn't calculated. Intensities are areas, averaged over directions and for a mole of the formula as it's written. A relative one has the largest as 100, and is null where symmetry forbids the line. Brackets give the direction of the field that is absorbed. Only the main shares of the kinetic energy are given.", "The values leave out spin–orbit coupling.", "The remaining notes are on the crystal's structure and ground state.", "r²SCAN binds monovalent Cu in oxides too weakly against divalent Cu and the metal, by about 0.1 eV for each Cu atom in our test against measurement. So it makes Cu₂O unstable against CuO and Cu, though the real one is stable.", "r²SCAN can choose the wrong magnetic order, or give one to a crystal that really has none."], "caution": "Some of these results are doubtful; see the notes after them.", "values": {"infrared_active_lines": 33, "strongest_line_cm-1": 459, "its_intensity_km_per_mol": 2357, "total_intensity_km_per_mol": 11968, "highest_polar_longitudinal_frequency_cm-1": 712, "lines": [{"frequency_cm-1": 25, "symmetry": "Au (∥ b)", "relative_intensity": 3, "raman_active": false, "kinetic_energy": "Tl 70%"}, {"frequency_cm-1": 27, "symmetry": "Bu (⊥ b)", "relative_intensity": 1, "raman_active": false, "kinetic_energy": "Tl 81%"}, {"frequency_cm-1": 40, "symmetry": "Bg", "relative_intensity": null, "raman_active": true, "kinetic_energy": "Tl 99%"}, {"frequency_cm-1": 43, "symmetry": "Bu (⊥ b)", "relative_intensity": 0, "raman_active": false, "kinetic_energy": "Tl 88%"}, {"frequency_cm-1": 52, "symmetry": "Ag", "relative_intensity": null, "raman_active": true, "kinetic_energy": "Tl 92%"}, {"frequency_cm-1": 56, "symmetry": "Bu (⊥ b)", "relative_intensity": 2, "raman_active": false, "kinetic_energy": "Tl 75%"}, {"frequency_cm-1": 56, "symmetry": "Bg", "relative_intensity": null, "raman_active": true, "kinetic_energy": "Tl 92%"}, {"frequency_cm-1": 61, "symmetry": "Au (∥ b)", "relative_intensity": 2, "raman_active": false, "kinetic_energy": "Tl 81%"}, {"frequency_cm-1": 76, "symmetry": "Bu (⊥ b)", "relative_intensity": 14, "raman_active": false, "kinetic_energy": "Tl 57%, O 18%"}, {"frequency_cm-1": 78, "symmetry": "Au (∥ b)", "relative_intensity": 1, "raman_active": false, "kinetic_energy": "Cu 47%, O 44%"}, {"frequency_cm-1": 96, "symmetry": "Bg", "relative_intensity": null, "raman_active": true, "kinetic_energy": "Cu 82%"}, {"frequency_cm-1": 96, "symmetry": "Ag", "relative_intensity": null, "raman_active": true, "kinetic_energy": "Cu 52%, Te 31%, O 16%"}, {"frequency_cm-1": 104, "symmetry": "Au (∥ b)", "relative_intensity": 14, "raman_active": false, "kinetic_energy": "Cu 80%, O 19%"}, {"frequency_cm-1": 117, "symmetry": "Ag", "relative_intensity": null, "raman_active": true, "kinetic_energy": "Te 54%, O 24%, Cu 21%"}, {"frequency_cm-1": 121, "symmetry": "Bu (⊥ b)", "relative_intensity": 7, "raman_active": false, "kinetic_energy": "Cu 55%, O 19%, Te 18%"}, {"frequency_cm-1": 124, "symmetry": "Ag", "relative_intensity": null, "raman_active": true, "kinetic_energy": "Cu 49%, Te 25%, O 20%"}, {"frequency_cm-1": 127, "symmetry": "Bg", "relative_intensity": null, "raman_active": true, "kinetic_energy": "O 53%, Te 35%"}, {"frequency_cm-1": 148, "symmetry": "Bg", "relative_intensity": null, "raman_active": true, "kinetic_energy": "Cu 70%, O 27%"}, {"frequency_cm-1": 160, "symmetry": "Au (∥ b)", "relative_intensity": 0, "raman_active": false, "kinetic_energy": "Na 87%"}, {"frequency_cm-1": 184, "symmetry": "Bu (⊥ b)", "relative_intensity": 5, "raman_active": false, "kinetic_energy": "Na 64%, Cu 26%"}, {"frequency_cm-1": 197, "symmetry": "Bu (⊥ b)", "relative_intensity": 11, "raman_active": false, "kinetic_energy": "Na 59%, Cu 25%"}, {"frequency_cm-1": 199, "symmetry": "Au (∥ b)", "relative_intensity": 8, "raman_active": false, "kinetic_energy": "O 61%, Cu 35%"}, {"frequency_cm-1": 206, "symmetry": "Ag", "relative_intensity": null, "raman_active": true, "kinetic_energy": "Cu 74%, O 17%"}, {"frequency_cm-1": 215, "symmetry": "Bu (⊥ b)", "relative_intensity": 2, "raman_active": false, "kinetic_energy": "O 57%, Cu 30%"}, {"frequency_cm-1": 229, "symmetry": "Bg", "relative_intensity": null, "raman_active": true, "kinetic_energy": "O 85%"}, {"frequency_cm-1": 230, "symmetry": "Bu (⊥ b)", "relative_intensity": 2, "raman_active": false, "kinetic_energy": "Na 54%, O 18%, Te 16%"}, {"frequency_cm-1": 245, "symmetry": "Au (∥ b)", "relative_intensity": 3, "raman_active": false, "kinetic_energy": "O 64%, Cu 34%"}, {"frequency_cm-1": 247, "symmetry": "Bg", "relative_intensity": null, "raman_active": true, "kinetic_energy": "Cu 36%, O 35%, Te 28%"}, {"frequency_cm-1": 250, "symmetry": "Ag", "relative_intensity": null, "raman_active": true, "kinetic_energy": "O 88%"}, {"frequency_cm-1": 281, "symmetry": "Bu (⊥ b)", "relative_intensity": 0, "raman_active": false, "kinetic_energy": "O 48%, Cu 24%, Te 23%"}, {"frequency_cm-1": 284, "symmetry": "Bg", "relative_intensity": null, "raman_active": true, "kinetic_energy": "Cu 52%, O 38%"}, {"frequency_cm-1": 291, "symmetry": "Ag", "relative_intensity": null, "raman_active": true, "kinetic_energy": "Cu 50%, O 35%"}, {"frequency_cm-1": 298, "symmetry": "Au (∥ b)", "relative_intensity": 17, "raman_active": false, "kinetic_energy": "Te 46%, O 31%, Cu 23%"}, {"frequency_cm-1": 314, "symmetry": "Bu (⊥ b)", "relative_intensity": 21, "raman_active": false, "kinetic_energy": "O 71%, Cu 25%", "motion": "stretches Cu–O"}, {"frequency_cm-1": 335, "symmetry": "Au (∥ b)", "relative_intensity": 12, "raman_active": false, "kinetic_energy": "O 91%", "motion": "stretches Cu–O"}, {"frequency_cm-1": 342, "symmetry": "Bu (⊥ b)", "relative_intensity": 35, "raman_active": false, "kinetic_energy": "O 74%, Te 24%"}, {"frequency_cm-1": 348, "symmetry": "Ag", "relative_intensity": null, "raman_active": true, "kinetic_energy": "O 85%", "motion": "stretches Cu–O"}, {"frequency_cm-1": 364, "symmetry": "Ag", "relative_intensity": null, "raman_active": true, "kinetic_energy": "O 68%, Te 19%"}, {"frequency_cm-1": 396, "symmetry": "Bg", "relative_intensity": null, "raman_active": true, "kinetic_energy": "O 97%", "motion": "stretches Cu–O"}, {"frequency_cm-1": 422, "symmetry": "Bg", "relative_intensity": null, "raman_active": true, "kinetic_energy": "O 91%", "motion": "stretches Cu–O"}, {"frequency_cm-1": 434, "symmetry": "Au (∥ b)", "relative_intensity": 21, "raman_active": false, "kinetic_energy": "O 83%, Cu 16%", "motion": "stretches Cu–O"}, {"frequency_cm-1": 437, "symmetry": "Bg", "relative_intensity": null, "raman_active": true, "kinetic_energy": "O 83%", "motion": "stretches Cu–O"}, {"frequency_cm-1": 446, "symmetry": "Bu (⊥ b)", "relative_intensity": 40, "raman_active": false, "kinetic_energy": "O 89%", "motion": "stretches Cu–O"}, {"frequency_cm-1": 446, "symmetry": "Au (∥ b)", "relative_intensity": 49, "raman_active": false, "kinetic_energy": "O 85%", "motion": "stretches Cu–O"}, {"frequency_cm-1": 456, "symmetry": "Ag", "relative_intensity": null, "raman_active": true, "kinetic_energy": "O 89%"}, {"frequency_cm-1": 459, "symmetry": "Bu (⊥ b)", "relative_intensity": 100, "raman_active": false, "kinetic_energy": "O 78%", "motion": "stretches Cu–O"}, {"frequency_cm-1": 487, "symmetry": "Ag", "relative_intensity": null, "raman_active": true, "kinetic_energy": "O 85%", "motion": "stretches Cu–O"}, {"frequency_cm-1": 499, "symmetry": "Ag", "relative_intensity": null, "raman_active": true, "kinetic_energy": "O 90%", "motion": "stretches Cu–O"}, {"frequency_cm-1": 502, "symmetry": "Bu (⊥ b)", "relative_intensity": 30, "raman_active": false, "kinetic_energy": "O 91%"}, {"frequency_cm-1": 512, "symmetry": "Au (∥ b)", "relative_intensity": 1, "raman_active": false, "kinetic_energy": "O 97%", "motion": "stretches Cu–O"}, {"frequency_cm-1": 521, "symmetry": "Bg", "relative_intensity": null, "raman_active": true, "kinetic_energy": "O 96%", "motion": "stretches Cu–O"}, {"frequency_cm-1": 522, "symmetry": "Au (∥ b)", "relative_intensity": 33, "raman_active": false, "kinetic_energy": "O 96%", "motion": "stretches Te–O"}, {"frequency_cm-1": 533, "symmetry": "Bu (⊥ b)", "relative_intensity": 10, "raman_active": false, "kinetic_energy": "O 95%", "motion": "stretches Te–O"}, {"frequency_cm-1": 539, "symmetry": "Ag", "relative_intensity": null, "raman_active": true, "kinetic_energy": "O 96%", "motion": "stretches Te–O"}, {"frequency_cm-1": 545, "symmetry": "Bg", "relative_intensity": null, "raman_active": true, "kinetic_energy": "O 97%", "motion": "stretches Cu–O and Te–O"}, {"frequency_cm-1": 577, "symmetry": "Bu (⊥ b)", "relative_intensity": 14, "raman_active": false, "kinetic_energy": "O 93%", "motion": "stretches Te–O and Cu–O"}, {"frequency_cm-1": 588, "symmetry": "Ag", "relative_intensity": null, "raman_active": true, "kinetic_energy": "O 96%", "motion": "stretches Te–O and Cu–O"}, {"frequency_cm-1": 601, "symmetry": "Bg", "relative_intensity": null, "raman_active": true, "kinetic_energy": "O 87%", "motion": "stretches Te–O"}, {"frequency_cm-1": 605, "symmetry": "Au (∥ b)", "relative_intensity": 19, "raman_active": false, "kinetic_energy": "O 93%", "motion": "stretches Te–O"}, {"frequency_cm-1": 624, "symmetry": "Bu (⊥ b)", "relative_intensity": 5, "raman_active": false, "kinetic_energy": "O 96%", "motion": "stretches Te–O"}, {"frequency_cm-1": 627, "symmetry": "Ag", "relative_intensity": null, "raman_active": true, "kinetic_energy": "O 96%", "motion": "stretches Te–O"}, {"frequency_cm-1": 691, "symmetry": "Bu (⊥ b)", "relative_intensity": 21, "raman_active": false, "kinetic_energy": "O 93%", "motion": "stretches Te–O"}, {"frequency_cm-1": 696, "symmetry": "Ag", "relative_intensity": null, "raman_active": true, "kinetic_energy": "O 93%", "motion": "stretches Te–O"}]}, "structure": {"cell": {"a": 13.003, "b": 9.377, "c": 5.236, "beta": 104.82}, "sites": [["Na", "2a", 0, 0, 0], ["Tl", "2b", 0, 0.5, 0], ["Tl", "4h", 0, 0.2501, 0.5], ["Cu", "8j", 0.2368, 0.1639, 0.2594], ["Te", "4i", 0.2128, 0, 0.764], ["O", "4i", 0.1116, 0, 0.4352], ["O", "4i", 0.3046, 0, 0.1333], ["O", "8j", 0.1415, 0.1505, 0.9062], ["O", "8j", 0.1981, 0.3567, 0.352]], "relaxed_in": "r²SCAN", "starting_structure": "a calculated one from the Materials Project"}, "ground_state": {"method": "r²SCAN", "program": "dft", "energy_above_hull_meV_per_atom": 10, "magnetic_order": "antiferromagnetic"}, "notes_on_the_results": {"notes": ["The Born charges, as means over directions and each element's atoms, are 1.21 for Na, 1.97 for Tl, 1.93 for Cu, 4.89 for Te and −2.05 for O. A line's dipole needn't follow from the mean Born charges, since their principal values run from 1.05 to 2.96 for Tl, from 1.11 to 2.79 for Cu, from 3.87 to 5.64 for Te and from −2.88 to −1.39 for O.", "The polar mode at 25 cm⁻¹ is so soft that it would need more k-points than we allow.", "The remaining notes are on the crystal's structure and ground state.", "Without a U, the gap in r²SCAN of a compound with moments on an open d shell can be several times too narrow."]}, "run_times": {"this_property": ["r²SCAN finite-difference Γ-point phonons with their ground state (44 atoms, 45 k-points, spin-polarised): 47 min on 16 vCPUs (Intel Xeon).", "r²SCAN single point with Berry-phase polarisation, 38 runs (44 atoms, 5×5×5 k-mesh, spin-polarised): 1.7 to 7.4 min each on 16 vCPUs, summing to 3.0 h.", "HSE06 single point (44 atoms, 16 k-points, spin-polarised): 3.6 min on 16 vCPUs (Intel Xeon).", "HSE06 DFPT permittivity and Born charges with their ground state (44 atoms, 16 k-points, further k-points of its own for the field's response, spin-polarised): 49 min on 32 vCPUs (Intel Xeon).", "Together these used 88 vCPU-hours."]}}